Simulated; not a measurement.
{"formula": "La4Ni2InGe4", "space_group": "C2/m", "property": "orbital make-up of the electronic states", "method": {"name": "r²SCAN, with Löwdin's projections of the states", "program": "our DFT code", "known_error": "In our tests on 61 crystals, our DFT code and VASP agreed within 0.05 eV on a centre and 1 point on a share nine times in ten, but another choice of orbitals often changes a share by 10 to 60% of itself, and typically moves a centre by 0.1 eV, or by 0.3 for an early metal's d and 0.7 for a metal's p."}, "notes": ["Our DFT code projects the states on free atoms' orbitals, made orthogonal by Löwdin's method, and our own script averages over energy, so counts and shares are approximate.", "A shell's centre is the mean energy of the middle 80% of its filled states, over all its element's atoms, and its marks are the means around their 10% and 90% points. Its count includes its share of the bonds, so a formally empty shell has one too.", "Energies are from the Fermi level, and states are counted down to −12 eV, or −17 for La 5d, In 5s, In 5p, Ge 4s and Ge 4p. A shell may have gaps between its marks, so its centre is a mean and needn't be a level. Weight in a distant band can pull a mark far out, and the centre too.", "Densities of states are of both spins, and are converged to about 5%, except beside narrow peaks and in dips. Those at the Fermi level are averaged over about 0.1 eV, so beside a steep edge they take in its tail.", "The rest of the states lies in shells that aren't named, such as most elements' outer s, or in no orbital, as between the atoms. Most metals' empty p shells aren't projected on, so their neighbours' counts and shares take in part of that weight.", "The d shell of La is wide enough to take in part of the neighbours' states, so its weight in the filled states and at the Fermi level can be too high.", "The f shell of La is empty in the free atom, so its count is mixed in from other states, and its weight in the filled states and at the Fermi level depends much on the projection.", "These states are calculated without spin–orbit coupling, which would split In 5p."], "structure": {"cell": {"a": 16.268, "b": 4.395, "c": 7.368, "beta": 107.97}, "sites": [["La", "4i", 0.3444, 0, 0.0588], ["La", "4i", 0.406, 0, 0.6162], ["Ni", "4i", 0.2112, 0, 0.652], ["In", "2a", 0, 0, 0], ["Ge", "4i", 0.0632, 0, 0.6558], ["Ge", "4i", 0.2165, 0, 0.3019]], "relaxed_in": "r²SCAN", "starting_structure": "a calculated one, made by putting other elements into a structure from the Materials Project or the Crystallography Open Database and relaxing it with the learned potential PET-OMat"}, "values": {"filled_shells": {"La 5d": {"electrons_per_atom": 2.2, "centre_eV": -2.2, "lower_mark_eV": -7.3, "upper_mark_eV": -0.3}, "La 4f": {"electrons_per_atom": 0.2, "centre_eV": -1.45, "lower_mark_eV": -4.5, "upper_mark_eV": -0.2}, "Ni 3d": {"electrons_per_atom": 8.8, "centre_eV": -1.7, "lower_mark_eV": -2.7, "upper_mark_eV": -0.7}, "In 5s": {"electrons_per_atom": 1.2, "centre_eV": -5.36, "lower_mark_eV": -7.1, "upper_mark_eV": -2.6}, "In 5p": {"electrons_per_atom": 1.9, "centre_eV": -1.98, "lower_mark_eV": -6.7, "upper_mark_eV": -0.4}, "Ge 4s": {"electrons_per_atom": 1.4, "centre_eV": -8.35, "lower_mark_eV": -9.6, "upper_mark_eV": -5.3}, "Ge 4p": {"electrons_per_atom": 2.9, "centre_eV": -2.33, "lower_mark_eV": -5.1, "upper_mark_eV": -0.5}}, "states_at_the_fermi_level_per_eV_per_atom": 0.42, "mean_states_per_eV_per_atom_in_ranges_from_the_fermi_level": {"−1.5 to 0 eV": 0.96, "−0.3 to 0 eV": 0.85, "0 to 0.3 eV": 0.31, "0 to 1.5 eV": 0.52}, "shares_at_the_fermi_level_percent": {"La 5d": 40, "Ni 3d": 22, "Ge 4p": 20, "In 5p": 6, "La 4f": 5, "Ge 4s": 1, "the rest": 4}, "states_at_the_fermi_level_per_eV_per_atom_of_its_element": {"La 5d": 0.46, "La 4f": 0.059, "Ni 3d": 0.51, "In 5s": 0.013, "In 5p": 0.29, "Ge 4s": 0.014, "Ge 4p": 0.24}}, "ground_state": {"method": "r²SCAN", "program": "our DFT code", "energy_above_hull_meV_per_atom": 22, "magnetic_order": "none"}, "notes_on_the_results": {"notes": ["Within 1.5 eV of the Fermi level the density of states, per eV and atom and averaged over about 0.1 eV, is highest (1.44) at the lower end of that range. Within 1.5 eV of the Fermi level it is lowest (0.30) at +0.25 eV."]}, "run_times": {"this_property": ["Our DFT code, r²SCAN single point with density of states (11 atoms, 405 k-points, 2,560-point k-mesh for the density of states): 2.0 min on 16 vCPUs (AMD EPYC)."]}}